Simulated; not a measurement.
{"formula": "SbCl3F2", "space_group": "I4", "property": "Mössbauer parameters", "of": {"nucleus": "121Sb"}, "method": {"name": "r²SCAN+rVV10", "program": "dft", "known_error": "In our tests its isomer shifts missed 16 measured ones by 0.5 mm/s on average, and its quadrupole couplings missed 83 measured ones of various elements, three of them Sb's, by 10% in the median."}, "notes": ["The parameters are for atoms at rest. Velocities are for the γ ray of 37.13 keV. The coupling is eQVzz, for the ground level's tabulated quadrupole moment Q of −543 mb (Stone, IAEA, INDC(NDS)-0833, 2021).", "The isomer shift is against InSb, from the density at the nucleus by a straight line that is fitted to the measured shifts of 16 sites. In our tests that line put InSb itself at +0.47 mm/s, and not at zero. How well it ranks similar crystals hasn't been tested.", "Spin–orbit coupling is left out, which can move the gradients at and beside Sb. In our tests it moved some heavy elements' by next to nothing, and Bi's in Bi₂Se₃ by over half.", "Where the asymmetry is near 1, the signs and Vzz's axis say little.", "The remaining notes are on the crystal's structure and ground state.", "In a crystal of molecules, the gap in r²SCAN+rVV10 was typically 35 to 45% narrower than by G₀W₀ in our tests."], "caution": "The crystal's structure or ground state is in some doubt; see the notes after the results.", "structure": {"cell": {"a": 12.825, "c": 7.008}, "sites": [["Sb", "8c", 0.0465, 0.2235, 0], ["Cl", "8c", 0.0388, 0.1932, 0.6773], ["Cl", "8c", 0.0638, 0.6353, 0.0114], ["Cl", "8c", 0.195, 0.7057, 0.5066], ["F", "8c", 0.0426, 0.2023, 0.2649], ["F", "8c", 0.0791, 0.8785, 0.0158]], "relaxed_in": "r²SCAN+rVV10", "starting_structure": "a measured one from the Crystallography Open Database"}, "values": {"sites": {"Sb": {"isomer_shift_mm_per_s": 6.02, "quadrupole_coupling_mm_per_s": 5.99, "Vzz_1e21_V_per_m2": -13.7, "asymmetry": 0.93, "Vzz_axis": "at 13° to its shortest bond (to F)"}}}, "ground_state": {"method": "r²SCAN+rVV10", "program": "dft", "energy_above_hull_meV_per_atom": 5, "magnetic_order": "none"}, "notes_on_the_results": {"notes": ["By Löwdin's projections, Sb's valence shell holds 1.13 s and 1.84 p electrons, of which the p orbital along the axis of Vzz holds 0.61 electrons, and the two across it 0.62 each on average. These counts move charge from anions to cations, so they compare only between sites with like neighbours, and to about 0.03 electron. In our tests an imbalance of under 0.2 electron followed the gradient poorly. In a few test crystals an s electron was worth about −19 mm/s of shift, and a p electron +1.", "The remaining notes are on the crystal's structure and ground state.", "The crystal lies 5 meV per atom above another structure of this formula, a measured one (COD 1535381) in space group I-4."]}, "run_times": {"this_property": ["r²SCAN+rVV10 single point with electric field gradients (24 atoms, 81 k-points): 27 s on 16 vCPUs (Intel Xeon).", "r²SCAN+rVV10 single point (24 atoms, 81 k-points): 30 s on 16 vCPUs (Intel Xeon).", "Together these used 15 vCPU-minutes."]}}